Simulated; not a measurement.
{"formula": "CaPuCl6", "space_group": "R-3", "property": "electric field gradients and quadrupole couplings", "method": {"name": "r²SCAN+U (U = 1 eV on Pu)", "program": "dft", "known_error": "In our tests on 74 crystals, none a known magnet or with a U, 83 quadrupole couplings lay typically 10% from the measured ones, but small ones can be far off, and in four salts with nearly degenerate d orbitals Fe's Mössbauer splittings were mostly 1.6 to 3 times too large."}, "notes": ["The gradients are for atoms at rest. Vzz is the tensor's principal value of largest size. A coupling is the size of eQVzz/h, for the isotope's tabulated quadrupole moment Q (Stone, IAEA, INDC(NDS)-0833, 2021).", "Spin–orbit coupling is left out, which can move the gradients at and beside Pu. In our tests it moved some heavy elements' by next to nothing, and Bi's in Bi₂Se₃ by over half.", "The gradients are those of the magnetic state, whose order, uneven filling of the orbitals or slight distortion can give a site a gradient or an asymmetry that the structure's symmetry forbids. Where it makes a site's atoms differ, the largest is given. An NQR line leaves out the hyperfine field of that order, which would split it.", "The remaining notes are on the crystal's structure and ground state.", "r²SCAN+U can choose the wrong magnetic order, or give one to a crystal that really has none."], "caution": "The crystal's structure or ground state is in some doubt; see the notes after the results.", "structure": {"cell": {"a": 6.546, "c": 18.883}, "sites": [["Ca", "3a", 0, 0, 0], ["Pu", "3b", 0, 0, 0.5], ["Cl", "18f", -0.0038, 0.3183, 0.5825]], "relaxed_in": "r²SCAN+U (U = 1 eV on Pu)", "starting_structure": "a calculated one from the Alexandria database"}, "values": {"sites": {"Ca": {"Vzz_1e21_V_per_m2": -0.185, "asymmetry": 0.0, "isotope": "43Ca", "quadrupole_coupling_size_MHz": 0.183, "highest_NQR_line_MHz": 0.039}, "Pu": {"Vzz_1e21_V_per_m2": null}, "Cl": {"Vzz_1e21_V_per_m2": 6.89, "asymmetry": 0.28, "Vzz_axis": "towards a neighbouring Pu", "isotope": "35Cl", "quadrupole_coupling_size_MHz": 13.6, "highest_NQR_line_MHz": 6.89}}}, "ground_state": {"method": "r²SCAN+U", "program": "dft", "energy_above_hull_meV_per_atom": 7, "magnetic_order": "ferromagnetic", "kind_of_order_is_decided_in_this_method": false}, "notes_on_the_results": {"notes": ["In 10²¹ V/m², Vzz comes out as −24.9 (asymmetry 0.00) at Pu. That isn't given as a value, since the f shell may be partly filled, and this calculation can't be relied on for which of its orbitals are filled.", "By Löwdin's projections, Cl's p orbital along the axis of Vzz holds 1.72 electrons, and the two across it 1.83 each on average. These counts move charge from anions to cations, so they compare only between sites with like neighbours, and to about 0.03 electron. In our tests an imbalance of under 0.2 electron followed the gradient poorly.", "The remaining notes are on the crystal's structure and ground state.", "The ground state's moments on plutonium are the spins alone, without the orbital moments that spin–orbit coupling brings. The real moments on plutonium, and their order, may be quite different, or they may vanish.", "The magnetic order is undecided, since the lowest states are too close to rank with confidence.", "The gap depends on the order: in r²SCAN+U and on the same k-points, another state, with opposed spins and no net moment, has a gap that is 0.10 eV wider.", "The electrons with a U may settle in several states, and this is the lowest that a search found in this cell."]}, "run_times": {"this_property": ["r²SCAN+U single point with electric field gradients (8 atoms, 200 k-points, spin-polarised): 53 s on 4 vCPUs (Intel Xeon).", "r²SCAN+U single point (8 atoms, 200 k-points, spin-polarised): 60 s on 4 vCPUs (Intel Xeon).", "Together these used 7.5 vCPU-minutes."]}}